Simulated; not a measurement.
{"formula": "LaPt3As", "space_group": "P4/nmm", "property": "relaxed structure and formation energy", "method": {"name": "r²SCAN", "program": "our DFT code", "known_error": "On compounds other than oxides and halides in our tests, it missed measured formation enthalpies by 0.06 eV per atom and volumes by 1.6% on average. Its competing phases and elements may have used any of our builds. Put on one zero, their energies agreed within 0.13 meV per atom in nine of ten, but about one magnetic run in fifty ended in another state."}, "notes": ["A learned potential took the relaxation's first steps, and DFT finished it. No distortion of lower symmetry was looked for, except any that an order of spins or orbitals brings, so the crystal may be unstable against one.", "The values with spin–orbit coupling rest on a further run, with no atom moved. All the others leave it out. In our tests on six compounds, our DFT code and VASP differed by 0.01 eV per atom on average in the coupling's effect on the formation energy.", "The hull is built from a list of measured and predicted phases of these elements, in the same method. Most of those were relaxed by a learned potential and then loosely by DFT, which in a few left the potential's cell as it was.", "In our tests the cohesive energies of 22 transition metals missed by 0.4 eV per atom on average, and a compound carries its elements' errors in proportion.", "The states at the Fermi level are averaged over about 0.1 eV.", "A label such as Pt1 counts that element's sites, in the structure's order.", "The formation energy is relative to double hcp La, fcc Pt and black As (not its usual form)."], "values": {"formation_energy_eV_per_atom": -0.997, "energy_above_hull_meV_per_atom": 36, "cohesive_energy_eV_per_atom": 5.77, "band_gap_eV": 0.0, "states_at_fermi_level_per_eV_per_atom": 0.36, "unenhanced_sommerfeld_coefficient_mJ_per_K2_per_mol_of_atoms": 0.86, "density_g_per_cm3": 13.72, "volume_Å3_per_atom": 19.34, "magnetic_order": "none", "formation_energy_with_spin_orbit_eV_per_atom": -0.962, "band_gap_with_spin_orbit_eV": 0.0, "states_at_fermi_level_with_spin_orbit_per_eV_per_atom": 0.37, "dimensions_of_bonding": 3, "is_polar": false, "nearest_neighbours_Å": {"Pt–As": 2.39, "La–Pt": 3.06}, "neighbours": {"La": "12 Pt (4 at 3.06 and 8 at 3.51 Å) and 4 As at 3.26 Å [LaAs₄ tetrahedron, angles 102 to 126°]", "Pt1": "1 As at 2.39 Å, 4 Pt at 2.82 Å and 4 La at 3.06 Å", "Pt2": "2 As at 2.48 Å (180° apart), 6 Pt (2 at 2.82 and 4 at 2.91 Å) and 4 La at 3.51 Å", "As": "5 Pt (1 at 2.39 and 4 at 2.48 Å) and 4 La at 3.26 Å"}, "lowest_mixture_of_other_formulas": [{"formula": "La2Pt8As", "space_group": "Amm2", "share_of_atoms": 0.677, "formation_energy_eV_per_atom": -0.944, "structure_is_by_analogy": true}, {"formula": "LaPtAs", "space_group": "P6_3/mmc", "share_of_atoms": 0.231, "formation_energy_eV_per_atom": -1.473, "structure_is_by_analogy": true}, {"formula": "PtAs2", "space_group": "Pa-3", "share_of_atoms": 0.092, "formation_energy_eV_per_atom": -0.592, "structure_is_from": "the Materials Project"}], "energy_above_that_mixture_meV_per_atom": 36}, "structure": {"origin_choice": 2, "cell": {"a": 5.828, "c": 5.694}, "sites": [["La", "2a", 0.75, 0.25, 0], ["Pt", "2c", 0.25, 0.25, 0.1617], ["Pt", "4e", 0, 0, 0.5], ["As", "2c", 0.25, 0.25, 0.7415]], "relaxed_in": "r²SCAN", "before_relaxation": {"source": "a calculated one, made by putting other elements into a structure from the Materials Project or the Crystallography Open Database and relaxing it with the learned potential PET-OMat", "space_group": "P4/nmm", "origin_choice": 2, "cell": {"a": 5.863, "c": 5.698}, "sites": [["La", "2a", 0.75, 0.25, 0], ["Pt", "2c", 0.25, 0.25, 0.1675], ["Pt", "4e", 0, 0, 0.5], ["As", "2c", 0.25, 0.25, 0.7469]]}}, "notes_on_the_results": {"notes": ["Through its 4 As, La shares edges with 4 La, and corners with 4 La (La–As–La 126°). That count leaves out Pt.", "Another structure of this formula, one from Alexandria in space group I4mm, lies 34 meV per atom above the crystal.", "No lower state came from starting with parallel spins."]}, "run_times": {"relaxation_and_ground_state": ["Our DFT code, r²SCAN single point, 5 runs (10 atoms): from 10 s (48 k-points, spin-polarised) to 19 s (180 k-points, spin-polarised, light settings) on 4 vCPUs (AMD EPYC), summing to 70 s.", "Our DFT code, r²SCAN relaxation (10 atoms, 200 k-points, 5 steps): 17 s on 4 vCPUs (AMD EPYC).", "Our DFT code, r²SCAN single point with band energies (10 atoms, 250 k-points, bands at 115 k-points): 9 s on 16 vCPUs (AMD EPYC).", "Our DFT code, r²SCAN single point with density of states (10 atoms, 5×5×5 k-mesh, 10×10×10 k-mesh for the density of states): 16 s on 4 vCPUs (AMD EPYC).", "Our DFT code, r²SCAN+SOC single point with density of states (10 atoms, 5×5×5 k-mesh, 10×10×10 k-mesh for the density of states): 23 s on 16 vCPUs (AMD EPYC).", "Together these used 15 vCPU-minutes."]}}